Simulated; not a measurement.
{"formula": "PrCo2B2C", "space_group": "I4/mmm", "property": "magnetic moments under pressure", "method": {"name": "r²SCAN, from cells of slightly less and more volume with the shape and atoms relaxed, at 0 K", "program": "our DFT code", "known_error": "In our tests of r²SCAN on three strongly magnetic metals, the net moment's fall with pressure was within 12% of the measured one in two of them, but three times too small in YFe₂, and in 29 crystals whose d ln m/d ln V was 1 or more, another meta-GGA found no magnetic order in half, and typically differed by a factor of two in the rest; none of those tests used our PAW files with 4f in the core."}, "notes": ["The remaining notes are on the crystal's structure and ground state.", "Pr is calculated as trivalent, with its 4f electrons held in the core, so their moment and levels are left out. Its PAW file is pslibrary's, regenerated with an added f projector that was set by agreement with VASP.", "r²SCAN puts the magnetic metals Cr, Fe and Co too low in energy beside many of their compounds, so one that has been made can seem unstable, most of all where that element is among its competing phases.", "r²SCAN can give a metal moments that are too large, or that the real one lacks, and can choose the wrong order."], "structure": {"cell": {"a": 3.657, "c": 10.328}, "sites": [["Pr", "2a", 0, 0, 0], ["Co", "4d", 0, 0.5, 0.25], ["B", "4e", 0, 0, 0.3542], ["C", "2b", 0, 0, 0.5]], "relaxed_in": "r²SCAN", "starting_structure": "a calculated one from the Materials Project"}, "values": {"log_moment_slope_with_log_volume": 2.34, "hydrostatic_bulk_modulus_GPa": 170}, "ground_state": {"method": "r²SCAN", "program": "our DFT code", "energy_above_hull_meV_per_atom": 86, "magnetic_order_without_4f_moments": "antiferromagnetic"}, "notes_on_the_results": {"notes": ["With 2% less and more volume (steps of 0.02 in ln V), and the shape and atoms relaxed, in the same magnetic order, the pressure changes by +3.53 and −3.28 GPa, which is a bulk modulus of 170 GPa. Each 1% of volume changes a by 0.31% and c by 0.38%.", "The integral of the spin density's size, which is 0.52 μB per atom, changes by −5.07% when squeezed and by +4.31% when stretched, so d ln m/d ln V is 2.34."]}, "run_times": {"this_property": ["Our DFT code, r²SCAN relaxation in a fixed cell, 7 runs (12 atoms, 726 k-points, spin-polarised): from 15 s (2 steps) to 33 s (3 steps) on 16 vCPUs, summing to 2.3 min."]}}